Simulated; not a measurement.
{"formula": "La2BiS", "space_group": "R-3m", "property": "plasma frequency and Fermi velocity", "method": {"name": "r²SCAN+rVV10", "program": "The DFT code and BoltzTraP2 26.3.1", "known_error": "In our tests on 28 metals, its plasma frequencies missed the measured ones by 13% in the median and were mostly too high, most of all in the magnets Fe and FeSn, at 1.7 and 2.6 times the measured."}, "notes": ["BoltzTraP2 interpolated the bands from 169 irreducible k-points. The sums over the Fermi surface are at 300 K, without spin–orbit coupling. The plasma frequency is Drude's, unscreened. All electrons are taken to have one mean free path λ, which isn't calculated. Correlations that make electrons heavier are left out."], "values": {"plasma_frequency_eV": 3.19, "rms_fermi_velocity_1e5_m_per_s": 4.78, "resistivity_times_mean_free_path_1e-16_ohm_m2": 23.8, "lowest_plasma_frequency_eV": 3.12, "highest_plasma_frequency_eV": 3.23, "resistivity_times_mean_free_path_along_best_axis_1e-16_ohm_m2": 23.5, "resistivity_times_mean_free_path_along_worst_axis_1e-16_ohm_m2": 24.4}, "structure": {"cell": {"a": 4.419, "c": 21.647}, "sites": [["La", "6c", 0, 0, 0.2412], ["Bi", "3a", 0, 0, 0], ["S", "3b", 0, 0, 0.5]], "relaxed_in": "r²SCAN+rVV10", "starting_structure": "a calculated one from the Alexandria database"}, "ground_state": {"method": "r²SCAN+rVV10", "program": "dft", "energy_above_hull_meV_per_atom": 68, "magnetic_order": "none"}, "notes_on_the_results": {"notes": ["The plasma frequency is 3.23 eV in the ab plane and 3.12 along c, with a root mean square of 3.19. On their own k-mesh, these sums have 0.52 states per eV and atom at the Fermi level.", "The resistivity times λ is 23.5 × 10⁻¹⁶ Ω m² in the ab plane and 24.4 along c, with a harmonic mean of 23.8."]}, "run_times": {"this_property": ["r²SCAN+rVV10 single point with band energies, 2 runs (4 atoms, 392 k-points): 11 s (bands at 88 k-points) and 14 s (bands at 169 k-points) on 4 vCPUs (AMD EPYC).", "r²SCAN+rVV10 single point with band energies (4 atoms, 392 k-points, bands at 320 k-points): 12 s on 16 vCPUs (AMD EPYC).", "BoltzTraP2, band interpolation and Boltzmann transport, 2 runs (4 atoms, 2 bands): 2 s (88 irreducible k-points) and 3 s (169 irreducible k-points) on 4 vCPUs (Intel Xeon).", "Together these used 5.2 vCPU-minutes."]}}